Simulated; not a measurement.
{"formula": "RuCd2H6", "space_group": "Fm-3m", "property": "Mössbauer parameters", "of": {"nucleus": "99Ru"}, "method": {"name": "r²SCAN", "program": "dft", "known_error": "In our tests its isomer shifts missed 11 measured ones by 0.06 mm/s on average, of a range of 1.9."}, "notes": ["The parameters are for atoms at rest. Velocities are for the γ ray of 89.4 keV.", "The isomer shift is against Ru metal, from the density at the nucleus by a straight line that is fitted to the measured shifts of 11 sites. Four of those are complex ions, which we calculated in salts of our own choice.", "The remaining notes are on the crystal's structure and ground state.", "The gap in r²SCAN is typically 20 to 30% too narrow, by our tests."], "caution": "The crystal's structure or ground state is in some doubt; see the notes after the results.", "values": {"sites": {"Ru": {"isomer_shift_mm_per_s": -0.2, "quadrupole_coupling_mm_per_s": 0}}}, "structure": {"cell": {"a": 6.875}, "sites": [["Ru", "4a", 0, 0, 0], ["Cd", "8c", 0.25, 0.25, 0.25], ["H", "24e", 0.2437, 0, 0]], "relaxed_in": "r²SCAN", "starting_structure": "a calculated one from the Alexandria database"}, "ground_state": {"method": "r²SCAN", "program": "dft", "energy_above_hull_meV_per_atom": 8, "magnetic_order": "none"}, "notes_on_the_results": {"notes": ["By Löwdin's projections, Ru's d orbitals hold 7.77 electrons. These counts move charge from anions to cations, so they compare only between sites with like neighbours, and to about 0.03 electron.", "The remaining notes are on the crystal's structure and ground state.", "The crystal lies 8 meV per atom above another structure of this formula, one from our own calculations in space group R-3."]}, "run_times": {"this_property": ["r²SCAN single point with electric field gradients (9 atoms, 8×8×8 k-mesh): 7 s on 4 vCPUs (Intel Xeon).", "r²SCAN single point (9 atoms, 8×8×8 k-mesh): 7 s on 4 vCPUs (Intel Xeon).", "Together these used 56 vCPU-seconds."]}}